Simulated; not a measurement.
{"formula": "Ni2Rh3Pt", "space_group": "C2/m", "property": "magnetocrystalline anisotropy and orbital moments", "method": {"name": "r²SCAN with spin–orbit coupling, in the projected form, by second variation, summed by tetrahedra, without the spins' canting", "program": "dft", "known_error": "On 20 ferromagnetic metals in our tests, given their measured structures and orders, it had the measured easy direction for 16 and the anisotropy constant within a factor of two for 10, but another order can reverse its sign. r²SCAN has no unique form for spins that can tilt. On 60 random magnets with small cells, in the DFT code but with smearing, older PAW data and coarser k-meshes, the spin–orbit part in its multicollinear form, which we trust less, differed from the projected form's by a median of 21%, and had the other sign for 6."}, "notes": ["The anisotropy field is 2K/M, the magnetic hardness is √(K/μ₀M²), and the bound on the energy product is for a coercivity as large as that field.", "With so heavy an element, second variation can be a third off a self-consistent result.", "The anisotropy is for 0 K, and includes the dipolar energy. We haven't tested the orbital moments against measurements.", "An element's sites are numbered as they come in the structure.", "The remaining notes are on the crystal's structure and ground state.", "The magnetic orders were compared without spin–orbit coupling, which is strong on Rh, and can change which is lowest.", "r²SCAN can give a metal moments that are too large, or that the real one lacks, and can choose the wrong order."], "values": {"anisotropy_constant_MJ_per_m3": 2.3, "anisotropy_energy_meV_per_magnetic_atom": 0.23, "easy_axis": "[−0.17 0 1]", "direction_is_clear_of_the_k_point_error": true, "anisotropy_field_T": 9.2, "magnetic_hardness_parameter": 2.72, "bound_on_the_energy_product_kJ_per_m3": 78, "spin_magnetisation_T": 0.63, "orbital_moments_μB": {"spins along [−0.17 0 1]": {"Ni1": 0.042, "Ni2": 0.056, "Rh1": 0.044, "Rh2": 0.03, "Rh3": 0.05, "Pt": 0.096}, "spins along b": {"Ni1": 0.05, "Ni2": 0.044, "Rh1": 0.047, "Rh2": 0.041, "Rh3": 0.044, "Pt": 0.089}}}, "structure": {"cell": {"a": 11.298, "b": 3.736, "c": 8.372, "beta": 116.47}, "sites": [["Ni", "4i", 0.0439, 0, 0.3755], ["Ni", "4i", 0.2913, 0, 0.6227], ["Rh", "4i", 0.1242, 0, 0.131], ["Rh", "4i", 0.2088, 0, 0.8748], ["Rh", "4i", 0.4618, 0, 0.1306], ["Pt", "4i", 0.3735, 0, 0.3838]], "relaxed_in": "r²SCAN", "starting_structure": "a calculated one from the Alexandria database"}, "ground_state": {"method": "r²SCAN", "program": "dft", "energy_above_hull_meV_per_atom": 45, "magnetic_order": "ferromagnetic"}, "notes_on_the_results": {"notes": ["Spin–orbit coupling is added to the collinear state by second variation. In r²SCAN the spin moments within atomic spheres are Ni1 0.97, Ni2 1.01, Rh1 0.78, Rh2 0.60, Rh3 0.75, Pt 0.36 μB. The magnetic atoms are taken to be those of Ni1, Ni2, Rh1, Rh2 and Rh3.", "The easiest direction is [−0.17 0 1]. Spins along b cost 0.227 meV per magnetic atom more, and along [1 0 0.83], the hardest, 0.233. The barrier between the first two is K = 2.30 MJ/m³, to within about 0.17 from the k-points and how they are summed.", "In meV per magnetic atom, the energy along b less that along [−0.17 0 1] is made of +0.193 from spin–orbit coupling in second variation with smearing, +0.034 from removing the smearing and +0.000 from the dipolar fields between the atoms (without a sample's shape). Half the change in each element's spin–orbit energy is Ni −0.104, Rh +0.079, Pt +0.200. That splits what two elements cause together equally between them, and would add up to the first part if second order were exact.", "Orbital moments are means over a site's atoms, projected on orthogonalised (Löwdin) atomic orbitals, in second variation, and positive where parallel to the atom's spin.", "The dipolar part is summed over the spin density of the run without spin–orbit coupling. It leaves out each atom's field on itself, taking an atom to be all the points that lie nearest to it.", "In its projected form, r²SCAN sees the spin density only along the direction that is being tested, so a tilt of the spins away from that direction has no exchange field. Symmetry lets the spins cant when they lie along some of these directions. The projected form leaves out the energy of that canting, which can exceed the whole anisotropy, and reverse its sign.", "The finest k-mesh has 7,776 points. The directions' energies are summed on it by tetrahedra, which have no smearing but converge more slowly with the k-mesh. The density, the spin and orbital moments and the elements' shares have a Gaussian smearing of 0.1 eV. The PAW data and the cutoff, of 627 eV, are the defaults of the DFT code."]}, "run_times": {"this_property": ["r²SCAN single point (12 atoms, 288 k-points, spin-polarised): 44 s on 8 vCPUs (Intel Xeon).", "NumPy and SciPy, dipolar sum over the spin density: 5 s on 8 vCPUs (Intel Xeon).", "r²SCAN single point with force-theorem magnetic anisotropy, continued from the converged state, 2 runs (12 atoms, 288 k-points, spin-polarised): 7.8 min (2,304-point k-mesh for the non-self-consistent bands) and 21 min (7,776-point k-mesh for the non-self-consistent bands) on 8 vCPUs (Intel Xeon).", "Together these used 4.0 vCPU-hours."]}}